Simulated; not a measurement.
{"formula": "LaIBrF", "space_group": "R3m", "property": "spin–orbit splittings at the band edges", "method": {"name": "r²SCAN with spin–orbit coupling", "program": "dft", "known_error": "In our tests on 11 semiconductors with no atom heavier than tellurium, r²SCAN's split-off energies were typically 5% under the measured ones (in Carrier and Wei, arXiv:cond-mat/0403409), while its gaps are usually too narrow, and its spin splittings have had only one test against measurement (Sakano et al., arXiv:1205.3005)."}, "notes": ["The bands, and so the gap, were made self-consistent with spin–orbit coupling, with no atom moved.", "Coordinates of k are in the reciprocal axes of the conventional cell.", "The remaining notes are on the crystal's structure and ground state.", "The gap of a halide in r²SCAN+rVV10 is typically 25 to 35% too narrow, by our tests.", "With spin–orbit coupling a gap in r²SCAN+rVV10 is usually too narrow, so it needn't be nearer the real one than the gap without."], "caution": "Some of these results are doubtful; see the notes after them.", "structure": {"cell": {"a": 4.243, "c": 22.305}, "sites": [["La", "3a", 0, 0, 0], ["I", "3a", 0, 0, 0.4342], ["Br", "3a", 0, 0, 0.2466], ["F", "3a", 0, 0, 0.6663]], "relaxed_in": "r²SCAN+rVV10", "starting_structure": "a calculated one from the Alexandria database"}, "values": {"r²SCAN_gap_without_the_coupling_eV": 3.28, "r²SCAN_gap_with_the_coupling_eV": 2.97, "valence_top_at": "Γ", "conduction_bottom_at": "near k = (0.02, 0.01, 0.01)", "valence_spin_splitting_meV": 0, "valence_spin_splitting_coefficient_α_eV_Å": "under 0.05", "conduction_spin_splitting_meV": 11, "conduction_spin_splitting_coefficient_α_eV_Å": 0.13}, "ground_state": {"method": "r²SCAN+rVV10", "program": "dft", "energy_above_hull_meV_per_atom": 3, "magnetic_order": "none"}, "notes_on_the_results": {"notes": ["Without the coupling, the valence edge at Γ has three levels within 365 meV. With it, the second pair of levels there lies 272 meV lower than the first, and the third 1.11 eV lower. The closest fit to one threefold level has a split-off energy of 926 meV. That doesn't count as a value, since levels so far apart may be unrelated, and fit by chance.", "Without the coupling, the conduction edge isn't a threefold level that lies clear of the other bands, so it gets no split-off energy.", "Spins at the valence edge: the band's two branches lie within 1 meV of each other. Near Γ they have no splitting that is linear in k, or one with a coefficient under 0.05 eV Å.", "Spins at the conduction edge: the band's two branches lie 11 meV apart. The edge lies 0.047 Å⁻¹ from Γ, where time reversal makes them meet, and 2.9 meV lower than the band there. Near Γ they part by 2αk, with a linear coefficient α of 0.13 eV Å across [0 0 1] and next to nothing along it. The spins circle round the point at right angles to k, in Rashba's pattern. Their component along any one axis makes up at most 50% of their squared length, with each direction of k weighted by its splitting squared. Rashba's pattern makes up 100% of the spins' squared length, with the same weights."]}, "run_times": {"this_property": ["r²SCAN single point, 2 runs (4 atoms): 9 s (81 k-points) and 10 s (392 k-points) on 4 vCPUs (Intel Xeon).", "r²SCAN single point with band energies, 2 runs (4 atoms, 81 k-points): 10 s (bands at 6 k-points) and 19 s (bands at 68 k-points) on 4 vCPUs (Intel Xeon).", "r²SCAN+SOC single point with band energies (4 atoms, 81 k-points, with a search for the band edges over many further k-points): 7 s on 16 vCPUs (AMD EPYC).", "Together these used 5.1 vCPU-minutes."]}}